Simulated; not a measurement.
{"formula": "Nb2FePd9", "space_group": "P4/mmm", "property": "Bader charges", "method": {"name": "r²SCAN, with Bader's analysis of the density", "program": "our DFT code", "known_error": "In our tests on over 100 crystals, our DFT code's and VASP's mean charges of an element differed by 0.01 e in the median, and by about 0.3 e at most, in perchlorates, where our DFT code's match a calculation with all the electrons."}, "notes": ["Sites are numbered by element in the order of the structure's list, and are given only where an element's atoms differ by 0.05 e or more.", "A Bader charge is not an oxidation state: in a salt it's usually smaller, and in an alloy it also counts how the atoms share the space.", "Our own script averages the atoms' charges, and gives any maximum of the density on a bond between two like atoms of a non-metal or metalloid to those atoms.", "Electrons between the atoms, as in an electride, count as an atom's unless the density has a maximum there.", "The remaining notes are on the crystal's structure and ground state.", "r²SCAN puts the magnetic metals Cr, Fe and Co too low in energy beside many of their compounds, so one that has been made can seem unstable, most of all where that element is among its competing phases.", "r²SCAN can give a metal moments that are too large, or that the real one lacks, and can choose the wrong order."], "caution": "The crystal's structure or ground state is in some doubt; see the notes after the results.", "structure": {"cell": {"a": 3.92, "c": 11.749}, "sites": [["Nb", "2g", 0, 0, 0.3249], ["Fe", "1a", 0, 0, 0], ["Pd", "1c", 0.5, 0.5, 0], ["Pd", "2e", 0, 0.5, 0.5], ["Pd", "2h", 0.5, 0.5, 0.3354], ["Pd", "4i", 0, 0.5, 0.1676]], "relaxed_in": "r²SCAN", "starting_structure": "a calculated one from the Alexandria database"}, "values": {"mean_charges_e": {"Nb": 1.5, "Fe": 0.74, "Pd": -0.42}, "charges_of_unlike_sites_e": {"Pd1": -0.33, "Pd2": -0.46, "Pd3": -0.47, "Pd4": -0.39}, "mean_basin_volumes_Å3": {"Nb": 12.7, "Fe": 11.5, "Pd": 16.0}}, "ground_state": {"method": "r²SCAN", "program": "our DFT code", "energy_above_hull_meV_per_atom": 27, "magnetic_order": "antiferromagnetic"}, "notes_on_the_results": {"notes": ["The remaining notes are on the crystal's structure and ground state.", "In its magnetic order, a distortion strains the crystal by up to 0.4%, which is averaged out in the structure that is given."]}, "run_times": {"this_property": ["Our DFT code, r²SCAN single point with Bader charges (24 atoms, 320 k-points, spin-polarised): 59 s on 16 vCPUs (Intel Xeon)."]}}